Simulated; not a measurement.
{"formula": "KFeIrO6", "space_group": "C2", "property": "effective masses", "method": {"name": "r²SCAN+U without spin–orbit coupling or phonons, as the bare bands' conductivity masses, averaged over each edge's carriers at 300 K", "program": "The DFT code and BoltzTraP2 26.3.1"}, "notes": ["A carrier's mass is the harmonic mean over directions.", "The distance to the next band is the least at one k-point, among the states within 0.1 eV of the edge.", "Spin–orbit coupling on its heavy atoms can change the masses markedly.", "The moments are held in their order, which a real crystal may have lost at 300 K. Another order, even of nearly the same energy, can halve or double a heavy mass.", "Values are capped at 50 mₑ. A heavier mass is only rough, and the interpolation's noise can make it far too light.", "These masses can depend strongly on the U, and with the same U two codes differed by a quarter in one of our tests. Real carriers in such a crystal may hop as small polarons, which are left out.", "The remaining notes are on the crystal's structure and ground state.", "The magnetic orders were compared without spin–orbit coupling, which is strong on Ir, and can change which is lowest.", "r²SCAN+U can choose the wrong magnetic order, or give one to a crystal that really has none."], "caution": "Some of these results are doubtful; see the notes after them.", "values": {"electron_mass_mₑ": 5.5, "electron_masses_by_direction_mₑ": {"along a": 2.9, "along b": 5.2, "normal to the ab plane": "over 50"}, "electron_density_of_states_mass_mₑ": 11, "effective_density_of_conduction_states_at_300_K_per_cm3": 9.7e+20, "distance_to_the_next_conduction_band_of_its_spin_eV": 0.01, "hole_mass_mₑ": 7.3, "hole_masses_by_direction_mₑ": {"along a": 3.4, "along b": 9.0, "normal to the ab plane": "over 50"}, "hole_density_of_states_mass_mₑ": 7.2, "effective_density_of_valence_states_at_300_K_per_cm3": 4.9e+20, "distance_to_the_next_valence_band_of_its_spin_eV": 0.22}, "structure": {"cell": {"a": 5.319, "b": 8.621, "c": 5.859, "beta": 92.79}, "sites": [["K", "2a", 0, 0, 0], ["Fe", "2b", 0, 0.6808, 0.5], ["Ir", "2b", 0, 0.3378, 0.5], ["O", "4c", 0.1061, 0.5177, 0.6805], ["O", "4c", 0.184, 0.2187, 0.6977], ["O", "4c", 0.1958, 0.8222, 0.6684]], "relaxed_in": "r²SCAN+U (U = 2.5 eV on Fe)", "starting_structure": "a calculated one from the Alexandria database"}, "ground_state": {"method": "r²SCAN+U", "program": "dft", "energy_above_hull_meV_per_atom": 107, "magnetic_order": "antiferromagnetic", "kind_of_order_is_decided_in_this_method": false}, "notes_on_the_results": {"notes": ["Electrons: 2.87 mₑ along a, 5.18 along b and 550 normal to the ab plane, with a harmonic mean of 5.52. Their density-of-states mass, with all bands and valleys, is 11.4 mₑ. At the edge's own wavevector, the next band of its spin lies 0.24 eV higher. Among the states within 0.1 eV of the edge, that vertical distance falls to about 0.01 eV.", "Holes: 3.37 mₑ along a, 8.97 along b and 730 normal to the ab plane, with a harmonic mean of 7.32. Their density-of-states mass, with all bands and valleys, is 7.22 mₑ. At the edge's own wavevector, the next band of its spin lies 0.48 eV lower. Among the states within 0.1 eV of the edge, that vertical distance falls to about 0.22 eV.", "The gap of these bands, 0.68 eV, is well under HSE06's, 1.74, but HSE06 can overstate the gaps of such compounds, so either may be the nearer.", "The magnetic cell is twice as large as the crystal's primitive cell. That folds the bands, so the next band can be the same one, brought from another wavevector.", "The remaining notes are on the crystal's structure and ground state.", "The crystal's relaxation began in space group P312 with 9 atoms in the primitive cell, and didn't keep that symmetry.", "The magnetic order is undecided, since the lowest states are too close to rank with confidence.", "The crystal has moments on Ir, which has no U, and in our tests on such compounds the gap in r²SCAN+U was typically a third of HSE06's."], "on_the_method": {"known_error": "We have no test on magnets or on bands as narrow as its electrons' and holes', whose masses depend strongly on the functional and the U, and whose real carriers often hop as small polarons."}}, "run_times": {"this_property": ["r²SCAN+U single point with band energies, 7 runs (18 atoms, 144 k-points, spin-polarised): from 24 s (bands at 1 k-point) to 2.3 min (bands at 320 k-points) on 16 vCPUs (Intel Xeon), summing to 9.1 min.", "BoltzTraP2, band interpolation and Boltzmann transport (18 atoms, 12 bands, 570 irreducible k-points): 26 s on 4 vCPUs (AMD EPYC).", "Together these used 2.5 vCPU-hours."]}}